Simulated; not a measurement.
{"formula": "Ce3AmZr4O14", "space_group": "R-3m", "property": "effective masses", "method": {"name": "r²SCAN+U without spin–orbit coupling or phonons, as the bare bands' conductivity masses, averaged over each edge's carriers at 300 K", "program": "The DFT code and BoltzTraP2 26.3.1"}, "notes": ["A carrier's mass is the harmonic mean over directions.", "The distance to the next band is the least at one k-point, among the states within 0.1 eV of the edge.", "A density-of-states mass is that of one band with both spins which would hold as many carriers.", "The moments are held in their order, which a real crystal may have lost at 300 K. Another order, even of nearly the same energy, can halve or double a heavy mass.", "Values are capped at 50 mₑ. A heavier mass is only rough, and the interpolation's noise can make it far too light.", "These masses can depend strongly on the U, and with the same U two codes differed by a quarter in one of our tests. Real carriers in such a crystal may hop as small polarons, which are left out.", "In reality an actinide's 5f bands are much changed by spin–orbit coupling and by correlation, which are left out, so the figures for any edge that is made of them are only a rough guide.", "Coordinates of k are in the reciprocal axes of the conventional cell.", "The remaining notes are on the crystal's structure and ground state.", "One compound that might be among its lowest competing phases, Ce₅Am₁₁O₂₄ (structure by analogy, space group P1, with 40 atoms in its primitive cell), went uncalculated, so the energy above the hull may be too low.", "Nearly all the compounds of Am from which the hull is built are copies of like elements' compounds, so a missing competing phase is likelier than usual.", "A partly filled 5f shell has several states in r²SCAN, and a calculation can end in one that is up to 0.1 eV per atom above the lowest, with another gap and another ranking of the magnetic orders. In our tests against measurement, r²SCAN bound trivalent americium too weakly, by about 0.8 eV for each Am atom, and tetravalent by 0.4. So it can make americium divalent where it really isn't.", "The ground state's moments on americium are the spins alone, without the orbital moments that spin–orbit coupling brings. In trivalent americium, the usual kind, the orbital moment cancels the spin, so americium may really have no moment.", "r²SCAN puts the filled 5f levels of americium too high and the empty ones too low, so the real gap may be much wider than r²SCAN's, as it was by 1.5 to 2 eV in our tests of three dioxides.", "The ground state's two gaps alone don't show whether spin–orbit coupling has inverted the bands.", "r²SCAN+U can choose the wrong magnetic order, or give one to a crystal that really has none."], "caution": "Some of these results are doubtful; see the notes after them.", "values": {"electron_mass_mₑ": 17, "electron_masses_by_direction_mₑ": {"in the ab plane": 12, "along c": "over 50"}, "electron_density_of_states_mass_mₑ": 6.0, "effective_density_of_conduction_states_at_300_K_per_cm3": 3.7e+20, "conduction_bottom_at": "zone-boundary point k = (0, 0, 1.5)", "distance_to_the_next_conduction_band_of_its_spin_eV": 1.34, "distance_to_the_conduction_bottom_of_the_other_spin_eV": 1.46, "hole_mass_mₑ": "over 50", "hole_masses_by_direction_mₑ": {"in the ab plane": "over 50", "along c": "over 50"}, "hole_density_of_states_mass_mₑ": 20, "effective_density_of_valence_states_at_300_K_per_cm3": 2.3e+21, "valence_top_at": "Γ", "distance_to_the_next_valence_band_of_its_spin_eV": 0.0, "distance_to_the_valence_top_of_the_other_spin_eV": 2.64}, "structure": {"cell": {"a": 7.58, "c": 18.626}, "sites": [["Ce", "9d", 0.5, 0, 0.5], ["Am", "3a", 0, 0, 0], ["Zr", "3b", 0, 0, 0.5], ["Zr", "9e", 0.5, 0, 0], ["O", "6c", 0, 0, 0.1239], ["O", "18h", 0.1389, 0.8611, 0.4443], ["O", "18h", 0.1395, 0.8605, 0.6945]], "relaxed_in": "r²SCAN+U (U = 1 eV on Ce)", "starting_structure": "a guess, made by putting other elements into another crystal's structure, with its cell estimated from like compounds, by learned potentials and a fit to DFT's volumes"}, "ground_state": {"method": "r²SCAN+U", "program": "dft", "energy_above_hull_meV_per_atom": 0, "magnetic_order": "ferromagnetic", "kind_of_order_is_decided_in_this_method": false}, "notes_on_the_results": {"notes": ["Electrons, whose edge lies at the zone-boundary point k = (0, 0, 1.5): 12.2 mₑ in the ab plane and 71 along c, with a harmonic mean of 16.9. Their density-of-states mass, that of one band with both spins which would hold as many carriers as all their valleys do, is 6.01 mₑ. At the edge's own wavevector, the next band of its spin lies 1.69 eV higher. Among the states within 0.1 eV of the edge, that vertical distance falls to about 1.34 eV. The other spin's edge lies about 1.46 eV higher.", "Holes, whose edge lies at Γ: 57 mₑ in the ab plane and 120 along c, with a harmonic mean of 69. Their density-of-states mass, that of one band with both spins which would hold as many carriers as all their valleys do, is 20.4 mₑ. Two bands of one spin meet at the edge, to within 5 meV. The other spin's edge lies about 2.64 eV lower.", "The gap of these bands, 0.21 eV, is well under HSE06's, 2.49, so their edges may be other states than the real ones, or have other shapes.", "The conduction band may be cerium's 4f, which r²SCAN misplaces.", "The remaining notes are on the crystal's structure and ground state.", "The magnetic order is undecided, since the lowest states are too close to rank with confidence."], "on_the_method": {"known_error": "We have no test on magnets or on bands as narrow as its electrons' and holes', whose masses depend strongly on the functional and the U, and whose real carriers often hop as small polarons."}}, "run_times": {"this_property": ["r²SCAN+U single point with band energies, 4 runs (22 atoms, 128 k-points, spin-polarised): from 64 s (bands at 32 k-points) to 5.0 min (bands at 320 k-points) on 16 vCPUs (Intel Xeon), summing to 11 min.", "BoltzTraP2, band interpolation and Boltzmann transport (22 atoms, 4 bands, 67 irreducible k-points): 4 s on 4 vCPUs (AMD EPYC).", "Together these used 2.9 vCPU-hours."]}}